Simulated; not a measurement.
{"material": "amorphous Mg₀.₈Ba₀.₂O₁ on Ge", "family": "amorphous insulators on silicon, germanium and other cubic channels", "design": {"channel": "Ge", "host": "Mg", "guest": "Ba", "share": 0.2, "nitrogen": 0}, "what": "one periodic stack of amorphous Mg₀.₈Ba₀.₂O₁ and Ge(001), with two interfaces", "formula": "Ba15Mg60Ge88O91", "method": "A stack is periodic, with two abrupt interfaces on Ge(001), and has no native oxide, interlayer, hydrogen or fixed charge. The insulator has just enough extra anions to take the electrons of the faces' cut bonds. The insulator was melted and quenched between the faces by the learned potential PET-MAD, with every mass set to 25 u, under restraints that keep the channel whole, its back bonds free of anions, the anions apart and the film unpolarised. Then r²SCAN relaxed it for up to about eight steps at one k-point, with the channel's inner planes held, and lined up the two sides by the potentials at their atoms. The insulator's edges are medians over 6 cells of the glass alone, which PET-MAD quenched and r²SCAN relaxed. They are from PBE0 with 1/ε∞ of exact exchange, in one snapshot of PET-MAD's zero-point and 300 K vibrations. The channel's edges are HSE06's at r²SCAN's lattice, with the valence edge raised as spin–orbit coupling raises r²SCAN's. The code is our DFT code, but for the channel's lattice and spin–orbit shift and the glass's ε∞, which are VASP's.", "check_against_measurements": {"summary": "This method failed its check, against internal photoemission from one group on 12 channels and photoemission from seven groups on silicon. Between channels, a change in the insulator's conduction edge over the channel's valence edge was 0.68 eV off (root mean square), where 0.5 was allowed and predicting no change gives 0.70. A change of insulator was 0.69 eV off for electrons, against 0.64, and 0.87 for holes, against 0.92. Without silica, both were about twice as far off as predicting no change. Against internal photoemission, the conduction edges of insulators other than silica lay 0.5 eV too low on silicon, on average, and 0.5 eV too high on germanium. Barriers for holes were 0.7 eV too high on average, and Al₂O₃'s and HfO₂'s on silicon 0.9 to 2.3 eV too high. Nine of the alloy channels weren't compared, SiGe among them. The channel's gap, which the barrier for electrons subtracts, is unchecked, as are the density, the permittivity and the bonds.", "properties": {}}, "caveats": ["The potential feels no long-range field, and it sets where the ions near the interface end up, and so the interface's dipole. Melting eight pairs again in r²SCAN moved their mean barriers by up to 0.7 eV, and the standard errors leave that out.", "A stack has a gap if r²SCAN gives it over 0.3 eV at its one k-point. The others are averaged in, and the mean is unsound if they are the majority.", "By our own rule, a cell is partly crystallised if its cations' strongest Bragg peak is over half a perfect crystal's. Glassy ones have 0.15 to 0.4 of it, and some lie between.", "The hybrid's gaps of these glasses can miss those of real films by about 2 eV either way. Silica's is 9.9 eV against a measured 8.9 (Afanas'ev and Stesmans, 2000)."], "this_stack": {"electron_barrier_ev": 2.503, "hole_barrier_ev": 2.27, "r2scan_gap_at_one_k_point_ev": 0.943}, "mean_of_all_stacks": {"electron_barrier_ev": 2.576, "hole_barrier_ev": 2.198, "percent_with_a_gap": 90.0}, "partly_crystallised": false, "strongest_bragg_peak_of_the_cations": 0.179, "mean_atom_of_the_channel_faces": {"bonds_to_insulator_anions": 1.938, "bonds_to_insulator_cations": 0.062, "bonds_along_the_face": 0.125, "share_with_under_four_bonds": 0.0}, "largest_force_left_ev_angstrom": 0.285, "quench_ps": 13.8, "structure_from_learned_potential": {"lattice_angstrom": [[11.361, 0.0, 0.0], [0.0, 11.361, 0.0], [0.0, 0.0, 34.74]], "sites_fractional": [["Ge", 0.9725, 0.985, 0.4102], ["Ge", 0.2758, 0.2791, 0.4096], ["Ge", 0.0675, 0.5547, 0.407], ["Ge", 0.227, 0.7136, 0.4021], ["Ge", 0.5207, 0.0231, 0.4037], ["Ge", 0.7228, 0.2352, 0.4143], ["Ge", 0.4818, 0.4949, 0.4065], ["Ge", 0.7965, 0.7428, 0.4258], ["Ge", 0.1284, 0.3805, 0.3692], ["Ge", 0.3762, 0.1352, 0.3678], ["Ge", 0.1224, 0.8771, 0.37], ["Ge", 0.3739, 0.6218, 0.3619], ["Ge", 0.6234, 0.3738, 0.3705], ["Ge", 0.8664, 0.1306, 0.3709], ["Ge", 0.6235, 0.8736, 0.3676], ["Ge", 0.8879, 0.6245, 0.3729], ["Ge", 0.9987, 0.251, 0.3297], ["Ge", 0.2502, 0.0023, 0.3289], ["Ge", 0.999, 0.7531, 0.328], ["Ge", 0.2484, 0.4958, 0.3246], ["Ge", 0.5025, 0.2546, 0.3267], ["Ge", 0.7555, 0.9998, 0.3278], ["Ge", 0.5006, 0.7515, 0.3259], ["Ge", 0.7527, 0.5011, 0.3309], ["Ge", 0.125, 0.125, 0.2861], ["Ge", 0.375, 0.375, 0.2861], ["Ge", 0.125, 0.625, 0.2861], ["Ge", 0.375, 0.875, 0.2861], ["Ge", 0.625, 0.125, 0.2861], ["Ge", 0.875, 0.375, 0.2861], ["Ge", 0.625, 0.625, 0.2861], ["Ge", 0.875, 0.875, 0.2861], ["Ge", 0.0, 0.0, 0.2453], ["Ge", 0.25, 0.25, 0.2453], ["Ge", 0.0, 0.5, 0.2453], ["Ge", 0.25, 0.75, 0.2453], ["Ge", 0.5, 0.0, 0.2453], ["Ge", 0.75, 0.25, 0.2453], ["Ge", 0.5, 0.5, 0.2453], ["Ge", 0.75, 0.75, 0.2453], ["Ge", 0.125, 0.375, 0.2044], ["Ge", 0.375, 0.125, 0.2044], ["Ge", 0.125, 0.875, 0.2044], ["Ge", 0.375, 0.625, 0.2044], ["Ge", 0.625, 0.375, 0.2044], ["Ge", 0.875, 0.125, 0.2044], ["Ge", 0.625, 0.875, 0.2044], ["Ge", 0.875, 0.625, 0.2044], ["Ge", 0.0, 0.25, 0.1635], ["Ge", 0.25, 0.0, 0.1635], ["Ge", 0.0, 0.75, 0.1635], ["Ge", 0.25, 0.5, 0.1635], ["Ge", 0.5, 0.25, 0.1635], ["Ge", 0.75, 0.0, 0.1635], ["Ge", 0.5, 0.75, 0.1635], ["Ge", 0.75, 0.5, 0.1635], ["Ge", 0.125, 0.125, 0.1226], ["Ge", 0.375, 0.375, 0.1226], ["Ge", 0.125, 0.625, 0.1226], ["Ge", 0.375, 0.875, 0.1226], ["Ge", 0.625, 0.125, 0.1226], ["Ge", 0.875, 0.375, 0.1226], ["Ge", 0.625, 0.625, 0.1226], ["Ge", 0.875, 0.875, 0.1226], ["Ge", 0.0032, 0.9924, 0.0789], ["Ge", 0.2569, 0.2425, 0.0828], ["Ge", 0.9986, 0.4986, 0.0821], ["Ge", 0.2486, 0.7553, 0.0822], ["Ge", 0.5014, 0.0017, 0.0803], ["Ge", 0.7586, 0.2406, 0.0801], ["Ge", 0.4995, 0.5033, 0.0823], ["Ge", 0.7586, 0.7477, 0.0812], ["Ge", 0.1224, 0.3623, 0.0462], ["Ge", 0.3807, 0.1287, 0.0376], ["Ge", 0.1309, 0.8656, 0.0358], ["Ge", 0.3754, 0.6375, 0.0423], ["Ge", 0.631, 0.3752, 0.0447], ["Ge", 0.8828, 0.1137, 0.0357], ["Ge", 0.6376, 0.8808, 0.0425], ["Ge", 0.8957, 0.6333, 0.0381], ["Ge", 0.0393, 0.2208, 0.9991], ["Ge", 0.2456, 0.0083, 0.9969], ["Ge", 0.0545, 0.703, 0.99], ["Ge", 0.2443, 0.4972, 0.0116], ["Ge", 0.4764, 0.2995, 0.0022], ["Ge", 0.7408, 0.0012, 0.9947], ["Ge", 0.529, 0.7418, 0.0032], ["Ge", 0.7431, 0.5196, 0.0068], ["O", 0.6056, 0.6927, 0.6551], ["Ba", 0.2987, 0.0559, 0.8112], ["Mg", 0.4454, 0.7618, 0.5532], ["O", 0.654, 0.0179, 0.7955], ["O", 0.6831, 0.0967, 0.7215], ["Mg", 0.999, 0.042, 0.8594], ["Ba", 0.2445, 0.6918, 0.6195], ["O", 0.7467, 0.411, 0.584], ["O", 0.8671, 0.8823, 0.4287], ["O", 0.04, 0.2162, 0.8588], ["O", 0.2153, 0.3499, 0.9129], ["O", 0.4206, 0.3501, 0.5273], ["O", 0.5196, 0.7604, 0.5036], ["Mg", 0.4687, 0.197, 0.5576], ["Mg", 0.8801, 0.8384, 0.6146], ["Mg", 0.9786, 0.2358, 0.7187], ["Ba", 0.1665, 0.6392, 0.7464], ["Mg", 0.5928, 0.2672, 0.8522], ["Mg", 0.9264, 0.3542, 0.8582], ["Mg", 0.5141, 0.8207, 0.6761], ["Mg", 0.3462, 0.2427, 0.6257], ["O", 0.655, 0.5581, 0.8887], ["O", 0.911, 0.525, 0.5295], ["Mg", 0.3366, 0.5021, 0.8041], ["O", 0.5157, 0.5749, 0.4478], ["O", 0.1098, 0.0058, 0.54], ["Ba", 0.2537, 0.9761, 0.4646], ["Mg", 0.4089, 0.4544, 0.5727], ["O", 0.8182, 0.6245, 0.7389], ["Mg", 0.1077, 0.8307, 0.5538], ["O", 0.9754, 0.7355, 0.8144], ["O", 0.8211, 0.003, 0.6071], ["O", 0.5538, 0.8634, 0.583], ["O", 0.0311, 0.7544, 0.5986], ["Ba", 0.4705, 0.1005, 0.9247], ["Mg", 0.289, 0.2882, 0.8645], ["Mg", 0.7577, 0.6772, 0.6826], ["O", 0.0603, 0.5269, 0.4573], ["O", 0.5199, 0.3124, 0.9541], ["O", 0.0129, 0.387, 0.6897], ["O", 0.4749, 0.5945, 0.8286], ["Mg", 0.2856, 0.005, 0.5557], ["O", 0.9617, 0.4799, 0.8972], ["Mg", 0.365, 0.7441, 0.8296], ["O", 0.2739, 0.1135, 0.8843], ["Ba", 0.6528, 0.5268, 0.5166], ["Mg", 0.7219, 0.2511, 0.6986], ["Ba", 0.7642, 0.2729, 0.9375], ["O", 0.2612, 0.5492, 0.5601], ["O", 0.793, 0.7226, 0.5781], ["O", 0.8634, 0.8993, 0.7561], ["O", 0.7312, 0.7141, 0.8103], ["Mg", 0.9291, 0.8855, 0.9208], ["Mg", 0.1598, 0.4207, 0.5741], ["O", 0.89, 0.4475, 0.8111], ["Ba", 0.308, 0.3026, 0.7358], ["Mg", 0.628, 0.7132, 0.5993], ["Mg", 0.8235, 0.7915, 0.526], ["O", 0.2371, 0.6408, 0.8119], ["Mg", 0.689, 0.8254, 0.9186], ["O", 0.4418, 0.8788, 0.8056], ["O", 0.9131, 0.2138, 0.5429], ["O", 0.139, 0.5604, 0.9763], ["O", 0.1536, 0.2925, 0.5361], ["Mg", 0.5854, 0.1717, 0.7661], ["O", 0.3615, 0.1012, 0.5933], ["Mg", 0.0174, 0.8743, 0.7827], ["O", 0.6233, 0.3057, 0.7979], ["O", 0.2972, 0.8063, 0.8803], ["Mg", 0.8761, 0.4704, 0.7137], ["O", 0.6215, 0.1185, 0.4298], ["Ba", 0.5876, 0.98, 0.5036], ["O", 0.084, 0.0022, 0.8125], ["Mg", 0.5118, 0.1271, 0.6961], ["O", 0.939, 0.073, 0.6941], ["Mg", 0.9764, 0.961, 0.502], ["Mg", 0.4992, 0.4982, 0.8736], ["O", 0.6355, 0.13, 0.5671], ["O", 0.5571, 0.2993, 0.7099], ["O", 0.0617, 0.9959, 0.9089], ["O", 0.6481, 0.781, 0.4117], ["Mg", 0.5665, 0.9445, 0.8399], ["Ba", 0.9999, 0.2841, 0.4756], ["O", 0.6467, 0.108, 0.9767], ["O", 0.4631, 0.9311, 0.4395], ["O", 0.2988, 0.7419, 0.4466], ["O", 0.3609, 0.1424, 0.6705], ["Mg", 0.745, 0.779, 0.7585], ["Mg", 0.9367, 0.6124, 0.5791], ["O", 0.7676, 0.2691, 0.8664], ["O", 0.6066, 0.6019, 0.0003], ["O", 0.4549, 0.3371, 0.8794], ["Ba", 0.5851, 0.494, 0.7601], ["O", 0.5716, 0.9921, 0.6574], ["O", 0.782, 0.3026, 0.4537], ["Mg", 0.7995, 0.3148, 0.7917], ["O", 0.8139, 0.9595, 0.5197], ["Mg", 0.5312, 0.9385, 0.7618], ["Mg", 0.0768, 0.427, 0.934], ["Mg", 0.8066, 0.0883, 0.5562], ["Mg", 0.8411, 0.8086, 0.8432], ["O", 0.8008, 0.6907, 0.4736], ["O", 0.7758, 0.5104, 0.6699], ["O", 0.8275, 0.3201, 0.7356], ["O", 0.7729, 0.2493, 0.6447], ["O", 0.5082, 0.6021, 0.5768], ["O", 0.7583, 0.5008, 0.9565], ["Mg", 0.4868, 0.7524, 0.4497], ["O", 0.3743, 0.0926, 0.5153], ["Mg", 0.0408, 0.1716, 0.8], ["O", 0.0269, 0.0401, 0.4541], ["Mg", 0.9464, 0.9, 0.7072], ["Ba", 0.2981, 0.5439, 0.4898], ["O", 0.1526, 0.1272, 0.9785], ["O", 0.868, 0.1572, 0.7989], ["Mg", 0.9009, 0.1239, 0.6406], ["O", 0.3483, 0.3998, 0.9891], ["Mg", 0.2964, 0.248, 0.5069], ["O", 0.5863, 0.0972, 0.865], ["Ba", 0.5556, 0.4728, 0.6544], ["Mg", 0.9637, 0.6278, 0.4901], ["Mg", 0.894, 0.3785, 0.5581], ["O", 0.5491, 0.7656, 0.9529], ["Mg", 0.4054, 0.9997, 0.6359], ["Mg", 0.5904, 0.5709, 0.9419], ["O", 0.2824, 0.8305, 0.56], ["O", 0.1149, 0.1897, 0.7499], ["Ba", 0.1033, 0.6618, 0.8702], ["O", 0.4285, 0.5672, 0.9205], ["O", 0.3505, 0.8568, 0.6623], ["Mg", 0.8211, 0.574, 0.9057], ["O", 0.9983, 0.2834, 0.9547], ["O", 0.3097, 0.9477, 0.9559], ["Mg", 0.374, 0.4015, 0.9306], ["Mg", 0.0675, 0.1658, 0.565], ["Mg", 0.0877, 0.3451, 0.6418], ["O", 0.2961, 0.334, 0.8109], ["O", 0.9963, 0.4493, 0.6016], ["Mg", 0.428, 0.7459, 0.911], ["Mg", 0.6194, 0.6766, 0.8486], ["Mg", 0.1245, 0.179, 0.911], ["O", 0.4432, 0.0858, 0.7487], ["O", 0.5677, 0.8156, 0.8783], ["O", 0.6156, 0.8365, 0.7244], ["Mg", 0.6634, 0.2712, 0.5995], ["O", 0.2279, 0.2244, 0.454], ["O", 0.8454, 0.9669, 0.8643], ["O", 0.37, 0.3964, 0.4262], ["O", 0.4937, 0.319, 0.6039], ["Mg", 0.8684, 0.6074, 0.7957], ["Ba", 0.195, 0.0218, 0.7004], ["Mg", 0.7568, 0.1014, 0.8424], ["O", 0.0488, 0.1888, 0.6209], ["Mg", 0.7116, 0.9528, 0.69], ["Mg", 0.845, 0.4079, 0.6327], ["O", 0.0282, 0.7561, 0.9449], ["O", 0.999, 0.785, 0.5122], ["O", 0.2465, 0.3818, 0.623], ["O", 0.0928, 0.8434, 0.7316], ["Mg", 0.6424, 0.9921, 0.6045], ["O", 0.7907, 0.9172, 0.9553], ["Mg", 0.2262, 0.9475, 0.9048], ["O", 0.3658, 0.5139, 0.7479], ["O", 0.8338, 0.8309, 0.6707], ["O", 0.8301, 0.7449, 0.8964], ["Mg", 0.7961, 0.0504, 0.7628]]}, "structure_after_r2scan": {"lattice_angstrom": [[11.361, 0.0, 0.0], [0.0, 11.361, 0.0], [0.0, 0.0, 34.74]], "sites_fractional": [["Ge", 0.9666, 0.9822, 0.4095], ["Ge", 0.2685, 0.2771, 0.4094], ["Ge", 0.0607, 0.552, 0.4064], ["Ge", 0.2185, 0.7103, 0.4018], ["Ge", 0.5129, 0.0201, 0.404], ["Ge", 0.7167, 0.2298, 0.4131], ["Ge", 0.4752, 0.4922, 0.406], ["Ge", 0.7873, 0.7412, 0.424], ["Ge", 0.1231, 0.3783, 0.3689], ["Ge", 0.3717, 0.1343, 0.3677], ["Ge", 0.118, 0.8761, 0.3697], ["Ge", 0.3687, 0.6207, 0.362], ["Ge", 0.6195, 0.3729, 0.3706], ["Ge", 0.863, 0.1279, 0.3702], ["Ge", 0.6144, 0.8743, 0.3668], ["Ge", 0.8828, 0.6234, 0.3722], ["Ge", 0.9963, 0.2486, 0.3287], ["Ge", 0.2476, 0.0002, 0.3284], ["Ge", 0.9969, 0.7509, 0.3274], ["Ge", 0.2455, 0.493, 0.3243], ["Ge", 0.5004, 0.2531, 0.3265], ["Ge", 0.7519, 0.9962, 0.3275], ["Ge", 0.4969, 0.748, 0.3252], ["Ge", 0.7503, 0.499, 0.3301], ["Ge", 0.125, 0.125, 0.2861], ["Ge", 0.375, 0.375, 0.2861], ["Ge", 0.125, 0.625, 0.2861], ["Ge", 0.375, 0.875, 0.2861], ["Ge", 0.625, 0.125, 0.2861], ["Ge", 0.875, 0.375, 0.2861], ["Ge", 0.625, 0.625, 0.2861], ["Ge", 0.875, 0.875, 0.2861], ["Ge", 0.0, 0.0, 0.2453], ["Ge", 0.25, 0.25, 0.2453], ["Ge", 0.0, 0.5, 0.2453], ["Ge", 0.25, 0.75, 0.2453], ["Ge", 0.5, 0.0, 0.2453], ["Ge", 0.75, 0.25, 0.2453], ["Ge", 0.5, 0.5, 0.2453], ["Ge", 0.75, 0.75, 0.2453], ["Ge", 0.125, 0.375, 0.2044], ["Ge", 0.375, 0.125, 0.2044], ["Ge", 0.125, 0.875, 0.2044], ["Ge", 0.375, 0.625, 0.2044], ["Ge", 0.625, 0.375, 0.2044], ["Ge", 0.875, 0.125, 0.2044], ["Ge", 0.625, 0.875, 0.2044], ["Ge", 0.875, 0.625, 0.2044], ["Ge", 0.0, 0.25, 0.1635], ["Ge", 0.25, 0.0, 0.1635], ["Ge", 0.0, 0.75, 0.1635], ["Ge", 0.25, 0.5, 0.1635], ["Ge", 0.5, 0.25, 0.1635], ["Ge", 0.75, 0.0, 0.1635], ["Ge", 0.5, 0.75, 0.1635], ["Ge", 0.75, 0.5, 0.1635], ["Ge", 0.125, 0.125, 0.1226], ["Ge", 0.375, 0.375, 0.1226], ["Ge", 0.125, 0.625, 0.1226], ["Ge", 0.375, 0.875, 0.1226], ["Ge", 0.625, 0.125, 0.1226], ["Ge", 0.875, 0.375, 0.1226], ["Ge", 0.625, 0.625, 0.1226], ["Ge", 0.875, 0.875, 0.1226], ["Ge", 0.9998, 0.9931, 0.0791], ["Ge", 0.2547, 0.2443, 0.0823], ["Ge", 0.9953, 0.5001, 0.0823], ["Ge", 0.2493, 0.7546, 0.0822], ["Ge", 0.4991, 0.0033, 0.0806], ["Ge", 0.7552, 0.2436, 0.0804], ["Ge", 0.4973, 0.5059, 0.0828], ["Ge", 0.7574, 0.7487, 0.0812], ["Ge", 0.1171, 0.3641, 0.0462], ["Ge", 0.3795, 0.1313, 0.0365], ["Ge", 0.1284, 0.8654, 0.0366], ["Ge", 0.3741, 0.6358, 0.0412], ["Ge", 0.6281, 0.3812, 0.045], ["Ge", 0.8741, 0.1133, 0.0359], ["Ge", 0.6303, 0.8761, 0.0431], ["Ge", 0.8892, 0.631, 0.0372], ["Ge", 0.0298, 0.2235, 0.9999], ["Ge", 0.2374, 0.0119, 0.9981], ["Ge", 0.0461, 0.7062, 0.99], ["Ge", 0.2383, 0.4982, 0.0117], ["Ge", 0.4758, 0.3065, 0.0021], ["Ge", 0.7234, 0.0045, 0.996], ["Ge", 0.5241, 0.7406, 0.0019], ["Ge", 0.736, 0.5203, 0.0046], ["O", 0.5804, 0.6928, 0.6552], ["Ba", 0.2762, 0.0544, 0.8104], ["Mg", 0.4262, 0.7577, 0.5531], ["O", 0.6356, 0.0203, 0.7979], ["O", 0.6568, 0.0956, 0.7227], ["Mg", 0.9844, 0.0412, 0.8593], ["Ba", 0.224, 0.6821, 0.6187], ["O", 0.7271, 0.41, 0.5847], ["O", 0.8555, 0.8818, 0.4252], ["O", 0.0246, 0.2161, 0.8582], ["O", 0.2003, 0.3498, 0.9131], ["O", 0.4031, 0.3449, 0.5275], ["O", 0.5009, 0.7551, 0.5035], ["Mg", 0.448, 0.1922, 0.5594], ["Mg", 0.8561, 0.8344, 0.6145], ["Mg", 0.9441, 0.2402, 0.7194], ["Ba", 0.2249, 0.7018, 0.7358], ["Mg", 0.5805, 0.2664, 0.8549], ["Mg", 0.9139, 0.3569, 0.8578], ["Mg", 0.4924, 0.8196, 0.6773], ["Mg", 0.3244, 0.2404, 0.6272], ["O", 0.6394, 0.5401, 0.888], ["O", 0.8923, 0.5204, 0.5288], ["Mg", 0.3194, 0.518, 0.8006], ["O", 0.5081, 0.5719, 0.4474], ["O", 0.0912, 0.0014, 0.5408], ["Ba", 0.2425, 0.9696, 0.4658], ["Mg", 0.3912, 0.4496, 0.5728], ["O", 0.7908, 0.6248, 0.7392], ["Mg", 0.0881, 0.8261, 0.5542], ["O", 0.9543, 0.7387, 0.8166], ["O", 0.7969, 0.9991, 0.6075], ["O", 0.5373, 0.8608, 0.5813], ["O", 0.0093, 0.7493, 0.5987], ["Ba", 0.4513, 0.1075, 0.9265], ["Mg", 0.2742, 0.2914, 0.8639], ["Mg", 0.7315, 0.6766, 0.6832], ["O", 0.0491, 0.5243, 0.4566], ["O", 0.5245, 0.3362, 0.9548], ["O", 0.9666, 0.3785, 0.6838], ["O", 0.457, 0.598, 0.8292], ["Mg", 0.2666, 0.9999, 0.5573], ["O", 0.9509, 0.4824, 0.8964], ["Mg", 0.3549, 0.75, 0.8319], ["O", 0.2596, 0.1138, 0.8838], ["Ba", 0.6375, 0.5286, 0.519], ["Mg", 0.6957, 0.2503, 0.6995], ["Ba", 0.7635, 0.2486, 0.936], ["O", 0.2421, 0.542, 0.5591], ["O", 0.7718, 0.7175, 0.577], ["O", 0.8384, 0.8956, 0.7568], ["O", 0.7128, 0.7118, 0.8116], ["Mg", 0.9102, 0.8867, 0.9206], ["Mg", 0.1403, 0.4152, 0.5736], ["O", 0.8711, 0.4488, 0.8115], ["Ba", 0.2903, 0.3076, 0.7382], ["Mg", 0.6072, 0.711, 0.5997], ["Mg", 0.8075, 0.7888, 0.5255], ["O", 0.2274, 0.6633, 0.806], ["Mg", 0.6661, 0.8266, 0.9208], ["O", 0.4227, 0.8849, 0.8067], ["O", 0.8947, 0.2097, 0.5439], ["O", 0.1316, 0.5647, 0.9772], ["O", 0.1373, 0.2833, 0.5369], ["Mg", 0.5651, 0.1777, 0.767], ["O", 0.3394, 0.0956, 0.5956], ["Mg", 0.9956, 0.8712, 0.7822], ["O", 0.6032, 0.306, 0.8008], ["O", 0.2814, 0.8028, 0.8824], ["Mg", 0.849, 0.473, 0.7136], ["O", 0.6143, 0.1156, 0.4291], ["Ba", 0.5691, 0.9749, 0.5059], ["O", 0.0623, 0.0023, 0.8111], ["Mg", 0.4853, 0.1273, 0.6983], ["O", 0.9044, 0.0736, 0.6957], ["Mg", 0.9604, 0.9586, 0.5022], ["Mg", 0.4767, 0.4949, 0.872], ["O", 0.6148, 0.1288, 0.5678], ["O", 0.5326, 0.2988, 0.7116], ["O", 0.0457, 0.9985, 0.9094], ["O", 0.6394, 0.7784, 0.4095], ["Mg", 0.5479, 0.9455, 0.8421], ["Ba", 0.988, 0.2808, 0.4766], ["O", 0.6268, 0.1135, 0.9805], ["O", 0.4533, 0.9291, 0.4398], ["O", 0.2878, 0.7382, 0.4465], ["O", 0.334, 0.1416, 0.6727], ["Mg", 0.719, 0.777, 0.7599], ["Mg", 0.9146, 0.6064, 0.5792], ["O", 0.757, 0.2668, 0.866], ["O", 0.6096, 0.6101, 0.99], ["O", 0.4387, 0.3325, 0.8818], ["Ba", 0.5778, 0.493, 0.7618], ["O", 0.544, 0.9891, 0.6583], ["O", 0.7763, 0.2957, 0.4526], ["Mg", 0.779, 0.315, 0.794], ["O", 0.7972, 0.9571, 0.5194], ["Mg", 0.5136, 0.9454, 0.7634], ["Mg", 0.0624, 0.4287, 0.9339], ["Mg", 0.7862, 0.0846, 0.5567], ["Mg", 0.8204, 0.8072, 0.8451], ["O", 0.788, 0.69, 0.4718], ["O", 0.747, 0.5102, 0.67], ["O", 0.796, 0.326, 0.7372], ["O", 0.747, 0.2451, 0.6455], ["O", 0.4866, 0.5999, 0.5769], ["O", 0.7571, 0.4773, 0.9564], ["Mg", 0.4761, 0.7484, 0.4494], ["O", 0.3563, 0.0863, 0.5169], ["Mg", 0.0183, 0.1706, 0.7988], ["O", 0.0174, 0.0341, 0.4543], ["Mg", 0.9179, 0.898, 0.7077], ["Ba", 0.2877, 0.5381, 0.4895], ["O", 0.1417, 0.1285, 0.9808], ["O", 0.8478, 0.1571, 0.7978], ["Mg", 0.8739, 0.1205, 0.6414], ["O", 0.3386, 0.395, 0.9891], ["Mg", 0.2805, 0.2418, 0.5075], ["O", 0.5765, 0.0952, 0.8697], ["Ba", 0.5266, 0.4725, 0.6569], ["Mg", 0.9484, 0.6233, 0.4895], ["Mg", 0.872, 0.3745, 0.5585], ["O", 0.519, 0.799, 0.9555], ["Mg", 0.3751, 0.9966, 0.6402], ["Mg", 0.5786, 0.5131, 0.9408], ["O", 0.2632, 0.8251, 0.5607], ["O", 0.0873, 0.2013, 0.7483], ["Ba", 0.092, 0.6596, 0.8659], ["O", 0.4178, 0.5636, 0.9214], ["O", 0.3243, 0.8459, 0.6665], ["Mg", 0.8051, 0.569, 0.9058], ["O", 0.9897, 0.2823, 0.9549], ["O", 0.2932, 0.9541, 0.9559], ["Mg", 0.3558, 0.4023, 0.9308], ["Mg", 0.048, 0.1589, 0.5663], ["Mg", 0.0631, 0.3369, 0.6406], ["O", 0.2807, 0.3538, 0.8121], ["O", 0.9768, 0.4422, 0.6005], ["Mg", 0.4138, 0.7417, 0.9133], ["Mg", 0.6061, 0.6704, 0.8511], ["Mg", 0.1104, 0.1798, 0.9101], ["O", 0.4221, 0.0914, 0.7516], ["O", 0.5495, 0.8104, 0.8788], ["O", 0.5905, 0.8381, 0.7258], ["Mg", 0.6414, 0.2715, 0.6003], ["O", 0.2182, 0.2236, 0.4537], ["O", 0.8315, 0.9662, 0.8662], ["O", 0.3631, 0.3941, 0.4253], ["O", 0.4708, 0.3159, 0.605], ["Mg", 0.8537, 0.6095, 0.7954], ["Ba", 0.1455, 0.0425, 0.695], ["Mg", 0.7417, 0.0983, 0.8424], ["O", 0.0304, 0.1742, 0.6231], ["Mg", 0.6865, 0.954, 0.6907], ["Mg", 0.8263, 0.4036, 0.6356], ["O", 0.0128, 0.758, 0.9454], ["O", 0.9827, 0.7816, 0.5117], ["O", 0.2227, 0.3784, 0.6238], ["O", 0.0693, 0.8566, 0.7298], ["Mg", 0.6165, 0.9914, 0.6054], ["O", 0.7715, 0.9282, 0.9545], ["Mg", 0.21, 0.9469, 0.9055], ["O", 0.3625, 0.522, 0.7446], ["O", 0.8075, 0.8293, 0.6705], ["O", 0.8046, 0.7424, 0.8986], ["Mg", 0.7738, 0.0485, 0.763]]}, "definitions": "The barrier for holes is the channel's valence edge less the insulator's, and that for electrons is the insulator's conduction edge less the channel's. By our own rule, the glass's valence edge passes over one filled level for every 20 anions, which in oxides usually puts it 0.2 to 0.7 eV under the highest, and with nitrogen can put it further. Its conduction edge passes over up to as many empty levels that are spread over fewer than ten atoms.", "run_times": ["r²SCAN and HSE06 on the channel's crystal in our DFT code (8 atoms): 44 s on 16 vCPUs (Intel Xeon).", "melt, quench and vibrations of the glass with PET-MAD, 6 runs (120 atoms): 1,067 to 2,972 s each on 4 vCPUs (AMD EPYC, Intel Xeon).", "r²SCAN relaxation of the glass in our DFT code, 6 runs (120 atoms): 136 to 436 s each on 16 vCPUs (AMD EPYC, Intel Xeon).", "levels of the glass in our DFT code, once with HSE06 and twice with dielectric-dependent PBE0, 6 runs (120 atoms): 425 to 1,077 s each on 16 vCPUs (AMD EPYC, Intel Xeon).", "melt and quench of the insulator on the channel with PET-MAD, 10 runs (254 atoms): 1,263 to 3,020 s each on 16 vCPUs (AMD EPYC).", "r²SCAN relaxation of the stack in our DFT code, 10 runs (254 atoms): 284 to 1,009 s each on 16 vCPUs (AMD EPYC, Intel Xeon)."]}